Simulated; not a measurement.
{"step": "H2* → 2 H*", "covered_by": "H*, 24 in the cell, or 17.6 a nm²", "face": "C54-TiSi₂(111)", "about": "Part of a network of reactions for the thermal atomic layer deposition of TiSi2 on itself. The slab was cut from the crystal at rev-vdW-DF2's lattice (a = 4.805, b = 8.267, c = 8.541 Å), and is 6.9 Å thick, with its lowest 42% of atoms held and Si outermost. In rev-vdW-DF2 it had the lowest surface energy of 26 endings of 9 low-index faces that aren't polar, each in its smallest cell, at chemical potentials midway between those of the film's equilibria with its two neighbouring solids. In rev-vdW-DF2's tests of this slab with Cl, CO and an adatom, a finer k-mesh than the energies' moved an energy of adsorption by up to 0.01 eV (1.1%), a wider cell (where the site was the same) by 0.006 eV (0.5%), and more held layers by 0.04 eV (3.5%), where the percentages are of those energies' mean size. The film is taken to be this form of the crystal, though it may grow in another, or be amorphous.", "method": "Plane-wave PAW DFT in our DFT code. rev-vdW-DF2 made the structures and vibrations, from starts that learned potentials proposed, and r²SCAN+rVV10, optB88-vdW and RPBE are single points on those structures. optB88-vdW is close kin to rev-vdW-DF2, so their agreement shows little. RPBE has no dispersion, so it binds large fragments too weakly, to the slab and to each other. A star marks what is adsorbed. Energies are electronic, with no zero-point energy unless they say so. PET-MAD ran with D3 dispersion. The slab is Ti24Si48, with its lowest 30 atoms held, in a cell of 1.36 nm² by 22.5 Å, with a dipole correction. Its k-mesh is 2×2 shifted for structures and 3×3 for energies, which are extrapolated from a Gaussian smearing of 0.2 eV. Each energy had a search for lower electronic states. rev-vdW-DF2's also tested for a magnet, and the other methods have spin only where it found one. In a bond or a structure the slab's atoms are marked (s) and the layer's (l), and z is from the slab's highest atom under the layer alone. Atoms count as bonded within 1.22 times the sum of their covalent radii plus 0.1 Å, and hollows of different stacking aren't told apart. Wavenumbers are with the slab held still, so by the reduced mass the stretch of a bond to one of its atoms is too low, by up to about half where that atom is much the lighter. The layer is held still too, so the stretch of a heavy atom's bond to one of its light atoms can be several times too low. The layer's copies are spectators, and whatever the equation names is added to them. Every structure has that same count, which stay whole on the slab but are arranged anew, and its energy is taken against the layer alone, as its own search arranged it, which needn't be the lowest way. What is added can squeeze the spectators into the rest of a small cell, which can cost more than on a wide face at this coverage. Only a metal atom that is added, bare or in a complex, may bond to spectators, and not if one of its ligands is their like. Any other bond to one counts as another species, and so as another step. Whether such a layer would form, or last at a process's temperature, isn't tested here. Each reactant and product is at its lowest found, in a cell of its own with the whole layer. But H2* was sought by landing the free molecule, so a lower form may lie behind a barrier. A path may pass through such a form, and the values still count from the given one.", "the_layer_alone_in_rev-vdW-DF2": {"copies_by_their_bonds": {"H to 1 Si and 1 Ti": 13, "H to 1 Si": 8, "H to 2 Ti": 2, "H to 1 Si and 2 Ti": 1}, "it_rebuilds_the_face": "It moves atoms of the slab by up to about 1.5 Å."}, "search": "The learned potential PET-MAD began 18 scans and 40 guesses with the bonds half made, tried tops in 144 further arrangements of the spectators, and refined the lowest. DFT tried 3 of its lowest paths, and a lower one may exist. Moves between sites, of the spectators too, are taken to be faster than the step.", "known_errors": ["Against 15 barriers of small molecules on Ru, Rh, Ir and NiAl, derived from measurements (three are those of functionals that match molecular beams, one of them RPBE), the mean absolute error was 0.41 eV (46% of the mean size) in rev-vdW-DF2, 0.50 (55%) in r²SCAN+rVV10, 0.35 (39%) in optB88-vdW and 0.16 (18%) in RPBE. On average rev-vdW-DF2 put the 7 from the gas 0.56 eV (77%) too low, the 5 splittings on the surface 0.29 eV (31%) too low and the 3 recombinations 0.28 eV (22%) too high. In rev-vdW-DF2, 29 differences between them of over 0.2 eV (0.87 on average) were 58% off, and 86% had the right sign. So rev-vdW-DF2 missed our pass mark (0.2 eV and 25%, with differences under 50% off and 85% right in sign). RPBE met it. Trends between faces are barely tested. No measured case had a halogen, a precursor or a large ligand, or was on Mo or a silicide.", "That check is of clean faces. Among spectators only two values were checked, water's binding among O on Ru and CO's barrier to burning among O on Rh (with 0.44 of a layer, against the measured 0.5), and the mean absolute error was 0.18 eV (20% of the mean size) in rev-vdW-DF2, 0.33 (37%) in r²SCAN+rVV10, 0.18 (21%) in optB88-vdW and 0.27 (30%) in RPBE. These are too few for a pass.", "A lower arrangement may exist. A fragment that is no step's reactant has seldom had such a start.", "Of 161 random states and tops on covered faces, a search twice as long from another seed found one lower by over 0.1 eV for 29 (18%), by 1.12 eV at most, and only a higher one for 25. It found one for 1 of the 2 that had none.", "In 14 random cases with no spin in the narrower cells, VASP's r²SCAN+rVV10 gave the saddles' heights over their two ends within 0.008 eV of this program's on average (1.0% of their mean size), and 0.04 eV at worst."], "outcome": "The top is a saddle that was converged on DFT's forces, with a negative curvature along its mode. DFT relaxations from its two sides gave the structures before and after it. Those could stop at 0.05 eV/Å, so either may be a shelf and no true minimum. It's the highest point of a path of several stages, not all of which DFT followed. The reactants are still whole on both sides of this saddle, so it only changes how they're bound. A further search went on from there towards the products, and its top lies 0.15 eV lower in rev-vdW-DF2.", "top_above_the_reactants_eV": {"covered": {"rev-vdW-DF2": 0.56, "r²SCAN+rVV10": 0.56, "optB88-vdW": 0.61, "RPBE": 0.69, "range": "0.13 eV, 21% of their mean size (0.05 eV without RPBE)"}, "clean": {"rev-vdW-DF2": 0.13, "r²SCAN+rVV10": 0.09, "optB88-vdW": 0.15, "RPBE": 0.21}}, "top_above_the_free_molecule_eV": {"covered": {"rev-vdW-DF2": 0.51, "r²SCAN+rVV10": 0.52, "optB88-vdW": 0.54, "RPBE": 0.7, "range": "0.19 eV, 33% of their mean size (0.03 eV without RPBE)", "signs": "agree"}, "clean": {"rev-vdW-DF2": 0.08, "r²SCAN+rVV10": 0.05, "optB88-vdW": 0.08, "RPBE": 0.22}}, "top_above_the_products_eV": {"covered": {"rev-vdW-DF2": 0.98, "r²SCAN+rVV10": 1.09, "optB88-vdW": 0.96, "RPBE": 0.84, "range": "0.25 eV, 26% of their mean size (0.13 eV without RPBE)"}, "clean": {"rev-vdW-DF2": 0.6, "r²SCAN+rVV10": 0.67, "optB88-vdW": 0.58, "RPBE": 0.47}}, "reaction_energy_eV": {"covered": {"rev-vdW-DF2": -0.41, "r²SCAN+rVV10": -0.53, "optB88-vdW": -0.34, "RPBE": -0.15, "range": "0.38 eV, 106% of their mean size (0.19 eV without RPBE)", "signs": "agree"}, "clean": {"rev-vdW-DF2": -0.47, "r²SCAN+rVV10": -0.58, "optB88-vdW": -0.43, "RPBE": -0.26}}, "rise_of_the_top_from_the_clean_face_eV": {"rev-vdW-DF2": 0.43, "r²SCAN+rVV10": 0.47, "optB88-vdW": 0.46, "RPBE": 0.48, "range": "0.05 eV, 11% of their mean size (0.04 eV without RPBE)", "signs": "agree"}, "rates": {"about": "By transition-state theory, at kT/h over the highest in free energy of the top and the two sides, with no tunnelling, diffusion or count of equivalent paths. Where two fragments meet, a constant is per site, and is to be multiplied by both coverages. The adsorbate's atoms vibrate harmonically on a rigid slab, with imaginary modes and those under 50 cm⁻¹ raised to that, which understates the entropy of what is loosely bound. They leave out the layer's own vibrations and the entropy of its arrangements.", "°C": [200, 300, 400], "forward": {"rev-vdW-DF2_zero_point_change_to_the_top_eV": 0.02, "rev-vdW-DF2_prefactor_over_the_top_at_300_°C_per_s": "2.9e+11", "log10_rate_constant_per_s": {"rev-vdW-DF2": [5.3, 6.3, 7.0], "r²SCAN+rVV10": [5.3, 6.3, 7.1], "optB88-vdW": [4.8, 5.9, 6.7], "RPBE": [3.9, 5.2, 6.1], "range": [1.4, 1.1, 1.0], "range_without_RPBE": [0.5, 0.4, 0.4]}}, "backward": {"rev-vdW-DF2_zero_point_change_to_the_top_eV": -0.09, "rev-vdW-DF2_prefactor_over_the_top_at_300_°C_per_s": "2.7e+14", "log10_rate_constant_per_s": {"rev-vdW-DF2": [4.7, 6.6, 7.9], "r²SCAN+rVV10": [3.6, 5.6, 7.1], "optB88-vdW": [5.0, 6.8, 8.1], "RPBE": [6.2, 7.8, 9.0], "range": [2.6, 2.2, 1.9], "range_without_RPBE": [1.4, 1.2, 1.0]}}, "from_the_gas": {"about": "Of an ideal gas that is trapped at every collision, and then either leaves or takes this step, on 15 sites a nm². It assumes a free way to where the path begins, which may be a ready hole in the layer, so the real chance may be orders of magnitude lower.", "collisions_per_site_and_s_at_10_Pa": [57000.0, 52000.0, 48000.0], "log10_chance_per_collision_if_the_way_in_is_free": {"rev-vdW-DF2": [-6.4, -5.3, -4.5], "r²SCAN+rVV10": [-6.5, -5.4, -4.6], "optB88-vdW": [-6.7, -5.5, -4.7], "RPBE": [-8.4, -7.0, -5.9], "range": [2.0, 1.7, 1.4], "range_without_RPBE": [0.3, 0.2, 0.2]}}}, "in_rev-vdW-DF2": {"apart": {"H2*": "it lies clear of the slab", "H*": "H to 1 Si and 1 Ti"}, "along_the_path": {"before": {"eV_against_the_top_on_the_structures_mesh": -0.05, "parting_H1–H2_Å": 0.75, "bonded": "it lies clear of the slab"}, "top": {"eV_against_the_top_on_the_structures_mesh": 0.0, "parting_H1–H2_Å": 0.76, "bonded": "no bond to the slab"}, "after": {"eV_against_the_top_on_the_structures_mesh": -0.19, "parting_H1–H2_Å": 0.84, "bonded": "H to 1 Ti (×2)"}}, "at_the_top": {"bonds_to_the_slab_Å": "none, and the nearest contact is 2.68 Å", "own_bonds_Å": {"H1–H2": 0.76}, "bader_charge_e": -0.02, "bader_charges_e": {"H1": -0.01, "H2": -0.01}, "work_function_eV": {"the_layer_alone": 4.68, "with_it": 4.56}, "wavenumbers_cm-1": "174i 65 269 320 375 4126", "to_the_nearest_spectators_Å": ["H1–H(l) 2.36", "H2–H(l) 2.42", "H1–H(l) 2.62"], "structure_Å": "H1 0.00 0.00 1.20; H2 0.24 -0.70 1.39; H(l) -1.19 -0.25 -0.83; H(l) 0.17 -3.12 1.42; H(l) -2.50 0.78 1.35"}}, "notes": ["On the clean face, the reactants are still whole on both sides of the saddle, so it only changes how they're bound."], "notes_on_the_results": {"doubts": ["H2*, with the layer, moves an atom of the slab by about 1.48 Å, so it doesn't simply lie on the face as that was cut.", "H*, with the layer, moves an atom of the slab by about 1.49 Å, so it doesn't simply lie on the face as that was cut.", "The top, with the layer, moves an atom of the slab by about 1.57 Å, so it doesn't simply lie on the face as that was cut."]}, "run_times": ["a search for a fragment's layers with the learned potential PET-MAD (104 atoms): 2,263 s on 16 vCPUs (AMD EPYC).", "anneals by molecular dynamics, and relaxations with a learned potential, and not DFT (96 atoms): 98 s on one shared H100.", "relaxations with a learned potential, and not DFT (96 atoms): 1 s on one shared H100.", "rev-vdW-DF2 relaxation of a slab in our DFT code, 5 runs (96 atoms): 48 to 118 s each on 16 vCPUs (AMD EPYC).", "rev-vdW-DF2 single point on a slab in our DFT code, with a search for lower electronic states, 3 runs (96 to 98 atoms): 70 to 303 s each on 16 vCPUs (AMD EPYC, Intel Xeon).", "a search for a fragment's poses with the learned potential PET-MAD (74 atoms): 124 s on 16 vCPUs (AMD EPYC).", "a search for a step's saddles with the learned potential PET-MAD, 3 runs (74 to 98 atoms): 1,091 to 4,436 s each on 16 vCPUs (AMD EPYC, Intel Xeon).", "a search for a fragment's poses among spectators with the learned potential PET-MAD (98 atoms): 441 s on 16 vCPUs (Intel Xeon).", "rev-vdW-DF2 search for a saddle and its ends in our DFT code, with the learned potential PET-MAD choosing the steps, 2 runs (98 atoms): 663 to 1,183 s each on 16 vCPUs (AMD EPYC, Intel Xeon).", "r²SCAN+rVV10 single point on a slab in our DFT code, with a search for lower electronic states, 2 runs (96 to 98 atoms): 83 to 166 s each on 16 vCPUs (AMD EPYC, Intel Xeon).", "optB88-vdW single point on a slab in our DFT code, with a search for lower electronic states, 2 runs (96 to 98 atoms): 31 to 47 s each on 16 vCPUs (AMD EPYC, Intel Xeon).", "RPBE single point on a slab in our DFT code, with a search for lower electronic states, 2 runs (96 to 98 atoms): 37 to 59 s each on 16 vCPUs (AMD EPYC, Intel Xeon).", "rev-vdW-DF2 force constants of an adsorbate by finite differences in our DFT code (98 atoms): 359 s on 16 vCPUs (Intel Xeon)."]}